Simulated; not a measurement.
{"formula": "Cu2HgSiTe4", "space_group": "I-42m", "property": "point defect", "of": {"defect": "Cu on Hg's site"}, "method": {"name": "HSE06 supercell at one k-point, with the atoms relaxed from where r²SCAN+rVV10 left them after a search in PBEsol, and corrected for its size, with r²SCAN+rVV10's changes of energy in a larger supercell of 128 atoms", "program": "VASP 6.6.1, with our DFT code for the band gap and the permittivities, and pydefect 0.10.1 for the correction", "known_error": "This sort of defect wasn't checked systematically, but donors' levels deeper than 0.1 eV were 0.3 eV from measured ones on average, and anion vacancies' 0.5 eV; those tests had no larger supercell and no relaxation in the hybrid."}, "notes": ["Where Cu has a partly filled d or f shell, its levels are less sure, since its starting structures and spins come from semilocal functionals, and a hybrid too can misplace such a shell.", "Only the nearest neighbours are listed, so longer bonds may be left out.", "A shallow level's depth isn't the hybrid's own, since the model takes its mass and permittivity from the study in r²SCAN.", "The remaining notes are on the crystal's structure and ground state.", "The ground state's two gaps alone don't show whether spin–orbit coupling has inverted the bands.", "r²SCAN+rVV10 puts Cu's and Ag's filled d levels too high, so such a compound's gap is typically 0.6 to 1.1 eV too narrow, and can close.", "With spin–orbit coupling a gap in r²SCAN+rVV10 is usually too narrow, unless the bands are inverted, so it needn't be nearer the real one than the gap without."], "caution": "Some of these results are doubtful; see the notes after them.", "structure": {"cell": {"a": 6.116, "c": 11.78}, "sites": [["Cu", "4d", 0, 0.5, 0.25], ["Hg", "2a", 0, 0, 0], ["Si", "2b", 0, 0, 0.5], ["Te", "8i", 0.2295, 0.2295, 0.3646]], "relaxed_in": "r²SCAN+rVV10", "starting_structure": "a calculated one from the Materials Project"}, "values": {"host_band_gap_eV": 0.84, "stable_charges": [0, -1], "transition_levels": [{"charges": "0/-1", "above_valence_band_eV": 0.02, "below_conduction_band_eV": 0.82, "kind": "shallow acceptor"}]}, "ground_state": {"method": "r²SCAN+rVV10", "program": "our DFT code", "energy_above_hull_meV_per_atom": 0, "magnetic_order": "none"}, "notes_on_the_results": {"notes": ["Charges from +1 to −3 were calculated, in a supercell of 48 atoms whose images lie 11.3 Å apart. There, at one mean-value k-point, away from Γ, VASP relaxed 18 defect structures with PBEsol, and then, with r²SCAN+rVV10, the best at each charge that the defect held. A relaxation stops, often at its first step in the second functional, once it is predicted to gain under 4 meV more in the first or 8 meV in the second, and that gain is counted. One that runs out of steps may have up to 50 meV left. The size correction (after Kumagai and Oba) uses a static permittivity of 13.5 to 16.0 by axis, from our DFT code's perturbation theory with r²SCAN. That functional gives this crystal a direct gap of only 0.36 eV, so the permittivity is a rough one, from a coarse k-mesh that avoids the points of high symmetry.", "VASP then relaxed the perfect cell and two of the defect's structures in HSE06, on the same lattice but without dispersion forces. The perfect cell's atoms moved by up to 0.03 Å, which gained 0.10 eV, and the defect's structures were given the same moves beforehand. The valence-band top is the perfect cell's highest level, moved by r²SCAN's step from its k-point to the true top. The gap of 0.84 eV is HSE06's by our DFT code on r²SCAN's structure, less the 0.01 eV by which relaxing narrowed it at the cell's k-point. These values leave out spin–orbit coupling, which narrows the ground state's gap by 0.16 eV.", "With r²SCAN+rVV10, VASP also relaxed the states that are stable or nearly so in a larger supercell, of 128 atoms whose images lie 17.0 Å apart, and corrected them likewise. That changed their energies by 0.00 eV at −1. HSE06 wasn't run in that cell, and its energies at those charges are given the same changes.", "As the Fermi level rises through the gap, the defect's charge goes from 0 to −1. (0/−1) is shallow: no deeper state of its hole was found, and a hydrogen-like model with a calculated band mass of 0.4 free-electron masses binds it by roughly 0.024 eV. No positive state was found to be stable in the gap.", "Counting from the valence-band top, the study from r²SCAN+rVV10's energies, in HSE06's gap of 0.85 eV on r²SCAN's structure, has (0/−1) shallow, about 0.024 eV from the valence-band top by a hydrogen-like model.", "At a charge of −1, it has 4 Te at 2.63 Å, where Hg had 4 Te at 2.83 Å.", "In HSE06 some of the charge is in a band at a charge of 0, so that state is left out.", "The defect's own relaxation in HSE06 gained 0.01 eV at −1.", "These further numbers aren't settled. A state at a charge of 0 isn't counted, since some of the charge is in a band. If it is counted, then by HSE06's own states, at 0 and −1, (0/−1) lies 0.13 eV above the valence-band top. The energy of so spread a hole depends on the cell. At its one k-point, the perfect crystal's highest filled level lies 0.16 eV below the valence-band top, and the hole gains up to 0.10 eV by exchange with itself."]}, "run_times": {"this_property": ["Our DFT code, r²SCAN single point, 2 runs (8 atoms): 7 s (75 k-points) and 16 s (200 k-points) on 4 vCPUs (AMD EPYC).", "Our DFT code, r²SCAN single point with band energies, 4 runs (8 atoms, 5×5×5 k-mesh): from 11 s (bands at 3 k-points) to 19 s (bands at 70 k-points) on 4 vCPUs (AMD EPYC), summing to 55 s.", "Our DFT code, HSE06 single point with band energies (8 atoms, 75 k-points, bands at 2 k-points): 59 s on 16 vCPUs (AMD EPYC).", "Our DFT code, HSE06 single point (8 atoms, 75 k-points): 40 s on 16 vCPUs (AMD EPYC).", "Our DFT code, r²SCAN DFPT permittivity and Born charges with their ground state (8 atoms, 75 k-points): 3.9 min on 16 vCPUs (AMD EPYC).", "Our DFT code, r²SCAN DFPT Γ-point phonons with their ground state (8 atoms, 75 k-points): 12 min on 16 vCPUs (AMD EPYC).", "pydefect, finite-size charge corrections, 19 runs: 2 to 4 s each on 4 vCPUs (AMD EPYC), summing to 55 s.", "Its runs, timed or not, include those on the perfect crystal, and the semilocal search for the defect's structures."]}}